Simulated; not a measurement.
{"formula": "GaC4N2H4I3", "space_group": "P-1", "property": "orbital make-up of the electronic states", "method": {"name": "r²SCAN+rVV10, with Löwdin's projections of the states", "program": "our DFT code", "known_error": "In our tests on 61 crystals, our DFT code and VASP agreed within 0.05 eV on a centre and 1 point on a share nine times in ten, but another choice of orbitals often changes a share by 10 to 60% of itself, and typically moves a centre by 0.1 eV, or by 0.3 for an early metal's d and 0.7 for a metal's p."}, "notes": ["Our DFT code projects the states on free atoms' orbitals, made orthogonal by Löwdin's method, and our own script averages over energy, so counts and shares are approximate.", "A shell's centre is the mean energy of the middle 80% of its filled states, over all its element's atoms, and its marks are the means around their 10% and 90% points. Its count includes its share of the bonds, so a formally empty shell has one too.", "Energies are from the valence-band top, and states are counted down to −12 eV, or −17 for Ga 4s. A shell may have gaps between its marks, so its centre is a mean and needn't be a level. Weight in a distant band can pull a mark far out, and the centre too.", "The shares of the highest filled and the lowest empty state are means over any states that are degenerate with them. Those within 0.3 eV can differ, since a flatter band nearby can outweigh that state.", "The rest of the states lies in shells that aren't named, such as most elements' outer s, or in no orbital, as between the atoms.", "These states are calculated without spin–orbit coupling, which would split I 5p.", "The remaining notes are on the crystal's structure and ground state.", "In a crystal of molecules, the gap in r²SCAN+rVV10 was typically 35 to 45% narrower than by G₀W₀ in our tests.", "With spin–orbit coupling a gap in r²SCAN+rVV10 is usually too narrow, so it needn't be nearer the real one than the gap without."], "caution": "Some of these results are doubtful; see the notes after them.", "structure": {"cell": {"a": 7.137, "b": 9.319, "c": 9.395, "alpha": 60.92, "beta": 79.47, "gamma": 87.8}, "sites": [["Ga", "2i", 0.1396, 0.3279, 0.3415], ["C", "2i", 0.092, 0.6634, 0.088], ["C", "2i", 0.123, 0.8328, 0.9957], ["C", "2i", 0.2984, 0.6575, 0.2521], ["C", "2i", 0.3248, 0.8275, 0.1589], ["N", "2i", 0.181, 0.5768, 0.2154], ["N", "2i", 0.2388, 0.9154, 0.0305], ["H", "2i", -0.006, 0.597, 0.0619], ["H", "2i", 0.0514, 0.9021, 0.8919], ["H", "2i", 0.3691, 0.5858, 0.356], ["H", "2i", 0.4183, 0.893, 0.1896], ["I", "2i", 0.2106, 0.7289, 0.6337], ["I", "2i", 0.2382, 0.239, 0.6155], ["I", "2i", 0.3458, 0.2466, 0.1461]], "relaxed_in": "r²SCAN+rVV10", "starting_structure": "a measured one from the Crystallography Open Database"}, "values": {"filled_shells": {"Ga 4s": {"electrons_per_atom": 1.0, "centre_eV": -6.95, "lower_mark_eV": -12.1, "upper_mark_eV": -3.7}, "Ga 4p": {"electrons_per_atom": 1.6, "centre_eV": -4.75, "lower_mark_eV": -11.4, "upper_mark_eV": -1.4}, "C 2p": {"electrons_per_atom": 2.5, "centre_eV": -5.45, "lower_mark_eV": -8.8, "upper_mark_eV": -1.7}, "N 2p": {"electrons_per_atom": 3.2, "centre_eV": -4.55, "lower_mark_eV": -8.4, "upper_mark_eV": -1.1}, "H 1s": {"electrons_per_atom": 0.6, "centre_eV": -6.18, "lower_mark_eV": -9.1, "upper_mark_eV": -3.6}, "I 5p": {"electrons_per_atom": 5.3, "centre_eV": -1.05, "lower_mark_eV": -2.9, "upper_mark_eV": -0.3}}, "shares_within_0.3_eV_of_the_valence_band_top_percent": {"I 5p": 97, "C 2p": 2, "N 2p": 1, "the rest": 1}, "shares_within_0.3_eV_of_the_conduction_band_bottom_percent": {"N 2p": 50, "C 2p": 41, "I 5p": 3, "Ga 4p": 1, "the rest": 4}, "shares_of_the_highest_filled_state_percent": {"I 5p": 97, "C 2p": 3}, "shares_of_the_lowest_empty_state_percent": {"N 2p": 51, "C 2p": 42, "Ga 4p": 2, "I 5p": 2, "the rest": 4}}, "ground_state": {"method": "r²SCAN+rVV10", "program": "our DFT code", "energy_above_hull_meV_per_atom": 204, "magnetic_order": "none"}, "notes_on_the_results": {"notes": ["What a shell has below the lowest energy that is counted, as in the 2s bands of N, O and F, is left out, so its count can be short. That limit may run through a band here, so the marks and centres of Ga 4p may depend on it."]}, "run_times": {"this_property": ["Our DFT code, r²SCAN+rVV10 single point with density of states (28 atoms, 36 k-points, 392-point k-mesh for the density of states): 88 s on 16 vCPUs (Intel Xeon)."]}}